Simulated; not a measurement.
{"formula": "ScNi8", "space_group": "I4/mmm", "property": "electric field gradients and quadrupole couplings", "method": {"name": "r²SCAN", "program": "our DFT code", "known_error": "In our tests on 74 crystals, none a known magnet or with a U, 83 quadrupole couplings lay typically 10% from the measured ones, but small ones can be far off, and in four salts with nearly degenerate d orbitals Fe's Mössbauer splittings were mostly 1.6 to 3 times too large."}, "notes": ["The gradients are for atoms at rest. Vzz is the tensor's principal value of largest size. A coupling is the size of eQVzz/h, for the isotope's tabulated quadrupole moment Q (Stone, IAEA, INDC(NDS)-0833, 2021). A site's number counts its element's sites in the structure's order.", "The gradients are those of the magnetic state, whose order, uneven filling of the orbitals or slight distortion can give a site a gradient or an asymmetry that the structure's symmetry forbids. Where it makes a site's atoms differ, the largest is given. An NQR line leaves out the hyperfine field of that order, which would split it.", "The remaining notes are on the crystal's structure and ground state.", "r²SCAN can give a metal moments that are too large, or that the real one lacks, and can choose the wrong order."], "caution": "Some of these results are doubtful; see the notes after them.", "values": {"sites": {"Sc": {"Vzz_1e21_V_per_m2": -0.56, "asymmetry": 0.0, "Vzz_axis": "along c", "isotope": "45Sc", "quadrupole_coupling_size_MHz": 2.98, "highest_NQR_line_MHz": 0.639}, "Ni1": {"Vzz_1e21_V_per_m2": 1.46, "asymmetry": 0.51, "isotope": "61Ni", "quadrupole_coupling_size_MHz": 5.71, "highest_NQR_line_MHz": 2.97}, "Ni2": {"Vzz_1e21_V_per_m2": 1.25, "asymmetry": 0.57, "isotope": "61Ni", "quadrupole_coupling_size_MHz": 4.91, "highest_NQR_line_MHz": 2.59}}}, "structure": {"cell": {"a": 7.572, "c": 3.572}, "sites": [["Sc", "2a", 0, 0, 0], ["Ni", "8h", 0.326, 0.326, 0], ["Ni", "8i", 0.3397, 0, 0]], "relaxed_in": "r²SCAN", "starting_structure": "a calculated one from the Open Quantum Materials Database"}, "ground_state": {"method": "r²SCAN", "program": "our DFT code", "energy_above_hull_meV_per_atom": 64, "magnetic_order": "ferromagnetic"}, "notes_on_the_results": {"notes": ["The gradient at Ni1 and Ni2 is less sure than the known error says. In our repeats of gradients over 0.3 × 10²¹ V/m² that passed our other checks, our DFT code's and VASP's sizes differed by over a quarter at 17 of 48 sites of Ni and 12 of 44 of Ir, against 4% of all others.", "At Ni1 and Ni2, a coarser mesh of k-points may change the gradient by up to a quarter, or by 0.04 × 10²¹ V/m² where it is small."]}, "run_times": {"this_property": ["Our DFT code, r²SCAN single point with electric field gradients, 2 runs (9 atoms, spin-polarised): 40 s (2,187 k-points) and 75 s (3,993 k-points) on 16 vCPUs (AMD EPYC)."]}}